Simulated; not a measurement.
{"formula": "C16H19OP", "space_group": "Pc", "property": "Bader charges", "method": {"name": "r²SCAN+rVV10, with Bader's analysis of the density", "program": "our DFT code", "known_error": "In our tests on over 100 crystals, our DFT code's and VASP's mean charges of an element differed by 0.01 e in the median, and by about 0.3 e at most, in perchlorates, where our DFT code's match a calculation with all the electrons."}, "notes": ["Sites are numbered by element in the order of the structure's list, and are given only where an element's atoms differ by 0.05 e or more.", "A Bader charge is not an oxidation state: in a salt it's usually smaller, and in an alloy it also counts how the atoms share the space.", "Our own script averages the atoms' charges, and gives any maximum of the density on a bond between two like atoms of a non-metal or metalloid to those atoms.", "The remaining notes are on the crystal's structure and ground state.", "In a crystal of molecules, the gap in r²SCAN+rVV10 was typically 35 to 45% narrower than by G₀W₀ in our tests."], "values": {"mean_charges_e": {"C": -0.16, "H": 0.04, "P": 3.2, "O": -1.52}, "charges_of_unlike_sites_e": {"C1": -0.04, "C2": -0.02, "C3": 0.04, "C4": -0.04, "C5": -0.04, "C6": -0.05, "C7": -0.69, "C8": -0.04, "C9": -0.04, "C10": -0.05, "C11": -0.69, "C12": -0.04, "C13": -0.06, "C14": -0.71, "C15": 0.03, "C16": -0.04, "H1": 0.0, "H2": 0.0, "H3": 0.05, "H4": -0.01, "H5": 0.01, "H6": 0.07, "H7": 0.08, "H8": 0.06, "H9": 0.07, "H10": 0.09, "H11": 0.05, "H12": 0.08, "H13": 0.07, "H14": 0.04, "H15": 0.07, "H16": 0.01, "H17": -0.01, "H18": 0.06, "H19": 0.02}, "mean_basin_volumes_Å3": {"C": 11.3, "H": 6.6, "P": 5.0, "O": 19.2}}, "structure": {"cell": {"a": 7.93, "b": 5.897, "c": 15.984, "beta": 116.26}, "sites": [["C", "2a", 0, 0.004, 0], ["C", "2a", 0.0226, 0.4172, 0.7331], ["C", "2a", 0.0463, 0.3267, 0.233], ["C", "2a", 0.0991, 0.3875, 0.9946], ["C", "2a", 0.1742, 0.0425, 0.5737], ["C", "2a", 0.2716, 0.3436, 0.0701], ["C", "2a", 0.3116, 0.126, 0.1086], ["C", "2a", 0.459, 0.0219, 0.4338], ["C", "2a", 0.4717, 0.03, 0.8521], ["C", "2a", 0.5123, 0.2356, 0.474], ["C", "2a", 0.533, 0.1331, 0.3084], ["C", "2a", 0.5727, 0.3989, 0.4304], ["C", "2a", 0.5807, 0.3499, 0.347], ["C", "2a", 0.7051, 0.2283, 0.1847], ["C", "2a", 0.9085, 0.1944, 0.2574], ["C", "2a", 0.9638, 0.2178, 0.959], ["H", "2a", 0.0304, 0.2707, 0.1646], ["H", "2a", 0.0399, 0.3583, 0.8013], ["H", "2a", 0.0713, 0.4456, 0.4629], ["H", "2a", 0.128, 0.3308, 0.7181], ["H", "2a", 0.1891, 0.2816, 0.2831], ["H", "2a", 0.2055, 0.2104, 0.6042], ["H", "2a", 0.3745, 0.4785, 0.0984], ["H", "2a", 0.4072, 0.1043, 0.9661], ["H", "2a", 0.4336, 0.1973, 0.8214], ["H", "2a", 0.5087, 0.2725, 0.5397], ["H", "2a", 0.6149, 0.4349, 0.9618], ["H", "2a", 0.6229, 0.4802, 0.312], ["H", "2a", 0.6618, 0.4053, 0.183], ["H", "2a", 0.6913, 0.187, 0.115], ["H", "2a", 0.831, 0.2504, 0.8988], ["H", "2a", 0.8843, 0.3605, 0.6814], ["H", "2a", 0.9235, 0.2476, 0.326], ["H", "2a", 0.8929, 0.1267, 0.4738], ["H", "2a", 0.9434, 0.014, 0.2631], ["P", "2a", 0.5381, 0.0484, 0.201], ["O", "2a", 0.5718, 0.2014, 0.7007]], "relaxed_in": "r²SCAN+rVV10", "starting_structure": "a measured one from the Crystallography Open Database"}, "ground_state": {"method": "r²SCAN+rVV10", "program": "our DFT code", "energy_above_hull_meV_per_atom": 111, "magnetic_order": "none"}, "notes_on_the_results": {"notes": ["The remaining notes are on the crystal's structure and ground state.", "Its volume ends 5% smaller than in the measured structure from which it began. The calculation leaves out thermal and zero-point expansion."]}, "run_times": {"this_property": ["Our DFT code, r²SCAN+rVV10 single point with Bader charges (74 atoms, 60 k-points): 43 s on 16 vCPUs (AMD EPYC)."]}}